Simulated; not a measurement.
{"formula": "ZnGeN2", "space_group": "I-42d", "property": "dielectric response", "method": {"name": "r²SCAN perturbation theory, at 0 K", "program": "dft", "known_error": "In our tests against measurements, in r²SCAN, electronic permittivities of main-group and closed-shell compounds were typically 4% too high (65 crystals), and static ones under 20 were 4% off (85, mostly measured at room temperature)."}, "notes": ["The indices and the reflectance, at normal incidence, hold well below the gap and above the vibrations, and the polarisability is by Clausius and Mossotti's relation. A single permittivity is a mean over directions, and the single index and the reflectance follow from the mean electronic permittivity. The principal indices are listed lowest first, and the birefringence is their spread.", "Tensors have x along a and y in the plane of a and b, and a Born tensor is that of the atom at its site's listed position, with a row for each direction of the field.", "The listed frequencies are harmonic, at Γ and transverse, with each degenerate set given once. Stability away from Γ wasn't calculated.", "The static permittivity is for a cell that keeps its shape, so it leaves out any part from a piezoelectric strain.", "The remaining notes are on the crystal's structure and ground state.", "The gap in r²SCAN is typically 20 to 30% too narrow, by our tests."], "caution": "Some of these results are doubtful; see the notes after them.", "values": {"static_permittivity": 10.1, "electronic_permittivity": 5.62, "ionic_permittivity": 4.47, "refractive_index": 2.37, "principal_refractive_indices": [2.367, 2.367, 2.378], "birefringence": 0.011, "reflectance_below_the_gap": 0.165, "electronic_polarisability_Å3_per_formula_unit": 6.56, "static_permittivity_tensor": [[9.97, 0, 0], [0, 9.97, 0], [0, 0, 10.3]], "electronic_permittivity_tensor": [[5.6, 0, 0], [0, 5.6, 0], [0, 0, 5.66]], "born_charges_e": [{"site": "Zn", "mean": 1.99, "tensor": [[2.07, 0.06, 0], [-0.06, 2.07, 0], [0, 0, 1.82]]}, {"site": "Ge", "mean": 3.21, "tensor": [[3.11, -0.2, 0], [0.2, 3.11, 0], [0, 0, 3.43]]}, {"site": "N", "mean": -2.6, "tensor": [[-2.46, 0, 0], [0, -2.72, 0.47], [0, 0.37, -2.62]]}], "infrared_active_frequencies_cm-1": [171, 186, 230, 297, 481, 485, 584, 726, 741], "permittivity_that_each_adds": [0.0, 0.06, 0.2, 0.16, 0.86, 1.24, 1.42, 0.27, 0.27], "other_optical_frequencies_cm-1": [176, 359, 567, 620, 666, 766], "highest_polar_longitudinal_frequency_cm-1": 819}, "measured": ["Measured on ZnGeN2 (Pna21): highest zone-centre phonon 785.9 cm⁻¹ (single crystal, polarized micro-Raman).", "Measured on ZnGeN2 (alloy, P63mc): refractive index 2.35 (film, at 632.8 nm, rutile prism coupling)."], "structure": {"cell": {"a": 4.552, "c": 8.742}, "sites": [["Zn", "4a", 0, 0, 0], ["Ge", "4b", 0, 0, 0.5], ["N", "8d", 0.2823, 0.25, 0.125]], "relaxed_in": "r²SCAN", "starting_structure": "a calculated one from the Alexandria database"}, "ground_state": {"method": "r²SCAN", "program": "dft", "energy_above_hull_meV_per_atom": 6, "magnetic_order": "none"}, "notes_on_the_results": {"notes": ["The k-mesh may be coarse for the vibrations. It wasn't refined further, since a small error in their forces would change the static permittivity by under 4%.", "Of the 4.47 that the ions add to the mean permittivity, 1.42 comes from the vibration at 584 cm⁻¹ (kinetic energy 83% N and 16% Ge), 1.24 from that at 485 cm⁻¹ (87% N) and 0.86 from that at 481 cm⁻¹ (92% N). The lowest vibration that adds 0.1 or more is at 230 cm⁻¹ (49% Ge and 46% Zn), and adds 0.20. The polar vibrations' mean frequency, weighted by what each adds and taken over inverse squares, is 473 cm⁻¹. That leaves out those under 230 cm⁻¹, which together add only 0.06.", "The lowest optical vibration's kinetic energy is 86% Zn, and the highest one's 100% N.", "The remaining notes are on the crystal's structure and ground state.", "The crystal lies 6 meV per atom above another structure of this formula, a measured one (COD 1528213) in space group Pna2_1."]}, "run_times": {"this_property": ["r²SCAN DFPT Γ-point phonons, permittivity and Born charges with their ground state (8 atoms, 147 k-points, further k-points of its own for the field's response): 23 s on 16 vCPUs (AMD EPYC)."]}}